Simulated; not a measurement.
{"series": "on several surfaces: first AlMe₂Cl monomer binds at X–H and loses Me as CH₄; and in this step the radical H takes a hydrogen from the grafted group's Me", "what_changes": "the surface", "about": "These values are gathered from the members' own records, and the series may have further members that aren't given here. A pair of members is compared in the methods that have both. The methods disagree on it if two put it in opposite orders, each by more than any stated margin, and it's otherwise too close to tell if one is within that margin. Signs are counted likewise. A percentage is null where the mean size is within the margin. Agreement between methods doesn't show that they're right.", "quantities": [{"quantity": "the barrier from the lowest earlier minimum on the surface to the saddle, in eV", "methods_and_checks": ["Plane-wave PAW DFT on slabs in VASP 6.6.1, with no zero-point terms. A learned potential proposed the structures, r²SCAN+rVV10 converged them, and any other method is a single point on those. This sort of step hasn't been checked against measurements. Where 17 of our saddles' energies from the gas were set against experiments, mostly for small molecules on silicon and metals, r²SCAN+rVV10 was off by 0.38 eV on average (70% of their mean size), and too low in 16. On the same structures the error was 0.30 eV (55%) in rev-vdW-DF2, 0.28 eV (51%) in RPBE. These checks, and any counts of repeated searches, are from calculations in our DFT code, another code. On our DFT code's structures for 81 cases, VASP's barriers and energies differed from that code's by a mean 0.016 eV in r²SCAN+rVV10 (1.4% of their mean size), by 0.009 eV or less in HSE06-D3(BJ) and RPBE (under 1%), and by 0.031 eV in rev-vdW-DF2 (3%). In the 38 quickest of 64 cases that were repeated whole, r²SCAN+rVV10's values differed by a median 0.013 eV (1%). But three of those searches ended with another path or site, and had values up to fourfold, or 1.5 eV, apart. RPBE has no dispersion term, so can put a state that dispersion binds, as it does a large adsorbed molecule, far too high. The methods' agreement is therefore also counted without it."], "members": [{"member": "AlN(10-10), with one NH₂ on each top Al and one H on each top N", "note": "Its radical was aimed by rule, with no wider search.", "r²SCAN+rVV10": 0.26, "HSE06-D3(BJ)": 0.28, "rev-vdW-DF2": 0.23, "RPBE": 0.11}, {"member": "α-cristobalite SiO₂(101) with 4.9 single silanols per nm²", "note": "Its radical was aimed by rule, with no wider search.", "r²SCAN+rVV10": 0.16, "HSE06-D3(BJ)": 0.27, "rev-vdW-DF2": 0.1, "RPBE": 0.16}], "agreement": {"margin": 0.03, "all methods but RPBE": {"on_each_member's_sign": {"agree": 2, "disagree": 0}, "on_each_pair's_order": {"agree": 0, "disagree": 0, "too_close_to_tell": 1}}, "all methods": {"on_each_member's_sign": {"agree": 2, "disagree": 0}, "on_each_pair's_order": {"agree": 0, "disagree": 1}}, "HSE06-D3(BJ) against r²SCAN+rVV10": {"on_each_member's_sign": {"agree": 2, "disagree": 0}, "on_each_pair's_order": {"agree": 0, "disagree": 0, "too_close_to_tell": 1}, "mean_difference": 0.065, "mean_absolute_difference_as_percent_of_the_mean_size": 31.0, "mean_absolute_difference_in_changes_between_members_as_percent_of_their_mean_size": 90.0}, "rev-vdW-DF2 against r²SCAN+rVV10": {"on_each_member's_sign": {"agree": 2, "disagree": 0}, "on_each_pair's_order": {"agree": 1, "disagree": 0}, "mean_difference": -0.045, "mean_absolute_difference_as_percent_of_the_mean_size": 21.4, "mean_absolute_difference_in_changes_between_members_as_percent_of_their_mean_size": 30.0}, "RPBE against r²SCAN+rVV10": {"on_each_member's_sign": {"agree": 2, "disagree": 0}, "on_each_pair's_order": {"agree": 0, "disagree": 1}, "mean_difference": -0.075, "mean_absolute_difference_as_percent_of_the_mean_size": 35.7, "mean_absolute_difference_in_changes_between_members_as_percent_of_their_mean_size": 150.0}}}, {"quantity": "the largest rise on the whole way from the reactants to the products, any desorption included, in eV", "methods_and_checks": ["Plane-wave PAW DFT on slabs in VASP 6.6.1, with no zero-point terms. A learned potential proposed the structures, r²SCAN+rVV10 converged them, and any other method is a single point on those. This sort of step hasn't been checked against measurements. Where 17 of our saddles' energies from the gas were set against experiments, mostly for small molecules on silicon and metals, r²SCAN+rVV10 was off by 0.38 eV on average (70% of their mean size), and too low in 16. On the same structures the error was 0.30 eV (55%) in rev-vdW-DF2, 0.28 eV (51%) in RPBE. These checks, and any counts of repeated searches, are from calculations in our DFT code, another code. On our DFT code's structures for 81 cases, VASP's barriers and energies differed from that code's by a mean 0.016 eV in r²SCAN+rVV10 (1.4% of their mean size), by 0.009 eV or less in HSE06-D3(BJ) and RPBE (under 1%), and by 0.031 eV in rev-vdW-DF2 (3%). In the 38 quickest of 64 cases that were repeated whole, r²SCAN+rVV10's values differed by a median 0.013 eV (1%). But three of those searches ended with another path or site, and had values up to fourfold, or 1.5 eV, apart. RPBE has no dispersion term, so can put a state that dispersion binds, as it does a large adsorbed molecule, far too high. The methods' agreement is therefore also counted without it."], "members": [{"member": "AlN(10-10), with one NH₂ on each top Al and one H on each top N", "note": "Its radical was aimed by rule, with no wider search.", "r²SCAN+rVV10": 0.26, "HSE06-D3(BJ)": 0.28, "rev-vdW-DF2": 0.23, "RPBE": 0.21}, {"member": "α-cristobalite SiO₂(101) with 4.9 single silanols per nm²", "note": "Its radical was aimed by rule, with no wider search.", "r²SCAN+rVV10": 0.16, "HSE06-D3(BJ)": 0.27, "rev-vdW-DF2": 0.1, "RPBE": 0.2}], "agreement": {"margin": 0.03, "all methods but RPBE": {"on_each_member's_sign": {"agree": 2, "disagree": 0}, "on_each_pair's_order": {"agree": 0, "disagree": 0, "too_close_to_tell": 1}}, "all methods": {"on_each_member's_sign": {"agree": 2, "disagree": 0}, "on_each_pair's_order": {"agree": 0, "disagree": 0, "too_close_to_tell": 1}}, "HSE06-D3(BJ) against r²SCAN+rVV10": {"on_each_member's_sign": {"agree": 2, "disagree": 0}, "on_each_pair's_order": {"agree": 0, "disagree": 0, "too_close_to_tell": 1}, "mean_difference": 0.065, "mean_absolute_difference_as_percent_of_the_mean_size": 31.0, "mean_absolute_difference_in_changes_between_members_as_percent_of_their_mean_size": 90.0}, "rev-vdW-DF2 against r²SCAN+rVV10": {"on_each_member's_sign": {"agree": 2, "disagree": 0}, "on_each_pair's_order": {"agree": 1, "disagree": 0}, "mean_difference": -0.045, "mean_absolute_difference_as_percent_of_the_mean_size": 21.4, "mean_absolute_difference_in_changes_between_members_as_percent_of_their_mean_size": 30.0}, "RPBE against r²SCAN+rVV10": {"on_each_member's_sign": {"agree": 2, "disagree": 0}, "on_each_pair's_order": {"agree": 0, "disagree": 0, "too_close_to_tell": 1}, "mean_difference": -0.005, "mean_absolute_difference_as_percent_of_the_mean_size": 21.4, "mean_absolute_difference_in_changes_between_members_as_percent_of_their_mean_size": 90.0}}}, {"quantity": "the saddle's energy from the gas, in eV", "methods_and_checks": ["Plane-wave PAW DFT on slabs in VASP 6.6.1, with no zero-point terms. A learned potential proposed the structures, r²SCAN+rVV10 converged them, and any other method is a single point on those. This sort of step hasn't been checked against measurements. Where 17 of our saddles' energies from the gas were set against experiments, mostly for small molecules on silicon and metals, r²SCAN+rVV10 was off by 0.38 eV on average (70% of their mean size), and too low in 16. On the same structures the error was 0.30 eV (55%) in rev-vdW-DF2, 0.28 eV (51%) in RPBE. These checks, and any counts of repeated searches, are from calculations in our DFT code, another code. On our DFT code's structures for 81 cases, VASP's barriers and energies differed from that code's by a mean 0.016 eV in r²SCAN+rVV10 (1.4% of their mean size), by 0.009 eV or less in HSE06-D3(BJ) and RPBE (under 1%), and by 0.031 eV in rev-vdW-DF2 (3%). In the 38 quickest of 64 cases that were repeated whole, r²SCAN+rVV10's values differed by a median 0.013 eV (1%). But three of those searches ended with another path or site, and had values up to fourfold, or 1.5 eV, apart. RPBE has no dispersion term, so can put a state that dispersion binds, as it does a large adsorbed molecule, far too high. The methods' agreement is therefore also counted without it."], "members": [{"member": "AlN(10-10), with one NH₂ on each top Al and one H on each top N", "note": "Its radical was aimed by rule, with no wider search.", "r²SCAN+rVV10": 0.07, "HSE06-D3(BJ)": 0.24, "rev-vdW-DF2": 0.02, "RPBE": 0.21}, {"member": "α-cristobalite SiO₂(101) with 4.9 single silanols per nm²", "note": "Its radical was aimed by rule, with no wider search.", "r²SCAN+rVV10": 0.08, "HSE06-D3(BJ)": 0.24, "rev-vdW-DF2": 0.04, "RPBE": 0.2}], "agreement": {"margin": 0.03, "all methods but RPBE": {"on_each_member's_sign": {"agree": 1, "disagree": 0, "too_close_to_tell": 1}, "on_each_pair's_order": {"agree": 0, "disagree": 0, "too_close_to_tell": 1}}, "all methods": {"on_each_member's_sign": {"agree": 1, "disagree": 0, "too_close_to_tell": 1}, "on_each_pair's_order": {"agree": 0, "disagree": 0, "too_close_to_tell": 1}}, "HSE06-D3(BJ) against r²SCAN+rVV10": {"on_each_member's_sign": {"agree": 2, "disagree": 0}, "on_each_pair's_order": {"agree": 0, "disagree": 0, "too_close_to_tell": 1}, "mean_difference": 0.165, "mean_absolute_difference_as_percent_of_the_mean_size": 220.0, "mean_absolute_difference_in_changes_between_members_as_percent_of_their_mean_size": null}, "rev-vdW-DF2 against r²SCAN+rVV10": {"on_each_member's_sign": {"agree": 1, "disagree": 0, "too_close_to_tell": 1}, "on_each_pair's_order": {"agree": 0, "disagree": 0, "too_close_to_tell": 1}, "mean_difference": -0.045, "mean_absolute_difference_as_percent_of_the_mean_size": 60.0, "mean_absolute_difference_in_changes_between_members_as_percent_of_their_mean_size": null}, "RPBE against r²SCAN+rVV10": {"on_each_member's_sign": {"agree": 2, "disagree": 0}, "on_each_pair's_order": {"agree": 0, "disagree": 0, "too_close_to_tell": 1}, "mean_difference": 0.13, "mean_absolute_difference_as_percent_of_the_mean_size": 173.3, "mean_absolute_difference_in_changes_between_members_as_percent_of_their_mean_size": null}}}, {"quantity": "the adsorption energy, in eV", "methods_and_checks": ["Plane-wave PAW DFT on slabs in VASP 6.6.1, with no zero-point terms. A learned potential proposed the structures, r²SCAN+rVV10 converged them, and any other method is a single point on those. This sort of step hasn't been checked against measurements. Where 17 of our saddles' energies from the gas were set against experiments, mostly for small molecules on silicon and metals, r²SCAN+rVV10 was off by 0.38 eV on average (70% of their mean size), and too low in 16. On the same structures the error was 0.30 eV (55%) in rev-vdW-DF2, 0.28 eV (51%) in RPBE. These checks, and any counts of repeated searches, are from calculations in our DFT code, another code. On our DFT code's structures for 81 cases, VASP's barriers and energies differed from that code's by a mean 0.016 eV in r²SCAN+rVV10 (1.4% of their mean size), by 0.009 eV or less in HSE06-D3(BJ) and RPBE (under 1%), and by 0.031 eV in rev-vdW-DF2 (3%). In the 38 quickest of 64 cases that were repeated whole, r²SCAN+rVV10's values differed by a median 0.013 eV (1%). But three of those searches ended with another path or site, and had values up to fourfold, or 1.5 eV, apart. RPBE has no dispersion term, so can put a state that dispersion binds, as it does a large adsorbed molecule, far too high. The methods' agreement is therefore also counted without it."], "members": [{"member": "AlN(10-10), with one NH₂ on each top Al and one H on each top N", "note": "Its radical was aimed by rule, with no wider search.", "r²SCAN+rVV10": -0.19, "HSE06-D3(BJ)": -0.04, "rev-vdW-DF2": -0.21, "RPBE": 0.1}, {"member": "α-cristobalite SiO₂(101) with 4.9 single silanols per nm²", "note": "Its radical was aimed by rule, with no wider search.", "r²SCAN+rVV10": -0.08, "HSE06-D3(BJ)": -0.03, "rev-vdW-DF2": -0.07, "RPBE": 0.04}], "agreement": {"margin": 0.03, "all methods but RPBE": {"on_each_member's_sign": {"agree": 1, "disagree": 0, "too_close_to_tell": 1}, "on_each_pair's_order": {"agree": 0, "disagree": 0, "too_close_to_tell": 1}}, "all methods": {"on_each_member's_sign": {"agree": 0, "disagree": 2}, "on_each_pair's_order": {"agree": 0, "disagree": 1}}, "HSE06-D3(BJ) against r²SCAN+rVV10": {"on_each_member's_sign": {"agree": 1, "disagree": 0, "too_close_to_tell": 1}, "on_each_pair's_order": {"agree": 0, "disagree": 0, "too_close_to_tell": 1}, "mean_difference": 0.1, "mean_absolute_difference_as_percent_of_the_mean_size": 74.1, "mean_absolute_difference_in_changes_between_members_as_percent_of_their_mean_size": 90.9}, "rev-vdW-DF2 against r²SCAN+rVV10": {"on_each_member's_sign": {"agree": 2, "disagree": 0}, "on_each_pair's_order": {"agree": 1, "disagree": 0}, "mean_difference": -0.005, "mean_absolute_difference_as_percent_of_the_mean_size": 11.1, "mean_absolute_difference_in_changes_between_members_as_percent_of_their_mean_size": 27.3}, "RPBE against r²SCAN+rVV10": {"on_each_member's_sign": {"agree": 0, "disagree": 2}, "on_each_pair's_order": {"agree": 0, "disagree": 1}, "mean_difference": 0.205, "mean_absolute_difference_as_percent_of_the_mean_size": 151.9, "mean_absolute_difference_in_changes_between_members_as_percent_of_their_mean_size": 154.5}}}, {"quantity": "the reaction energy, in eV", "methods_and_checks": ["Plane-wave PAW DFT on slabs in VASP 6.6.1, with no zero-point terms. A learned potential proposed the structures, r²SCAN+rVV10 converged them, and any other method is a single point on those. This sort of step hasn't been checked against measurements. Where 17 of our saddles' energies from the gas were set against experiments, mostly for small molecules on silicon and metals, r²SCAN+rVV10 was off by 0.38 eV on average (70% of their mean size), and too low in 16. On the same structures the error was 0.30 eV (55%) in rev-vdW-DF2, 0.28 eV (51%) in RPBE. These checks, and any counts of repeated searches, are from calculations in our DFT code, another code. On our DFT code's structures for 81 cases, VASP's barriers and energies differed from that code's by a mean 0.016 eV in r²SCAN+rVV10 (1.4% of their mean size), by 0.009 eV or less in HSE06-D3(BJ) and RPBE (under 1%), and by 0.031 eV in rev-vdW-DF2 (3%). In the 38 quickest of 64 cases that were repeated whole, r²SCAN+rVV10's values differed by a median 0.013 eV (1%). But three of those searches ended with another path or site, and had values up to fourfold, or 1.5 eV, apart. RPBE has no dispersion term, so can put a state that dispersion binds, as it does a large adsorbed molecule, far too high. The methods' agreement is therefore also counted without it."], "members": [{"member": "AlN(10-10), with one NH₂ on each top Al and one H on each top N", "note": "Its radical was aimed by rule, with no wider search.", "r²SCAN+rVV10": -0.28, "HSE06-D3(BJ)": -0.09, "rev-vdW-DF2": -0.3, "RPBE": -0.27}, {"member": "α-cristobalite SiO₂(101) with 4.9 single silanols per nm²", "note": "Its radical was aimed by rule, with no wider search.", "r²SCAN+rVV10": -0.19, "HSE06-D3(BJ)": 0.0, "rev-vdW-DF2": -0.19, "RPBE": -0.17}], "agreement": {"margin": 0.03, "all methods but RPBE": {"on_each_member's_sign": {"agree": 1, "disagree": 0, "too_close_to_tell": 1}, "on_each_pair's_order": {"agree": 1, "disagree": 0}}, "all methods": {"on_each_member's_sign": {"agree": 1, "disagree": 0, "too_close_to_tell": 1}, "on_each_pair's_order": {"agree": 1, "disagree": 0}}, "HSE06-D3(BJ) against r²SCAN+rVV10": {"on_each_member's_sign": {"agree": 1, "disagree": 0, "too_close_to_tell": 1}, "on_each_pair's_order": {"agree": 1, "disagree": 0}, "mean_difference": 0.19, "mean_absolute_difference_as_percent_of_the_mean_size": 80.9, "mean_absolute_difference_in_changes_between_members_as_percent_of_their_mean_size": 0.0}, "rev-vdW-DF2 against r²SCAN+rVV10": {"on_each_member's_sign": {"agree": 2, "disagree": 0}, "on_each_pair's_order": {"agree": 1, "disagree": 0}, "mean_difference": -0.01, "mean_absolute_difference_as_percent_of_the_mean_size": 4.3, "mean_absolute_difference_in_changes_between_members_as_percent_of_their_mean_size": 22.2}, "RPBE against r²SCAN+rVV10": {"on_each_member's_sign": {"agree": 2, "disagree": 0}, "on_each_pair's_order": {"agree": 1, "disagree": 0}, "mean_difference": 0.015, "mean_absolute_difference_as_percent_of_the_mean_size": 6.4, "mean_absolute_difference_in_changes_between_members_as_percent_of_their_mean_size": 11.1}}}]}